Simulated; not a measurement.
{"formula": "WN", "space_group": "Cm", "property": "optical response and colour of a metal", "method": {"name": "r²SCAN", "program": "dft", "known_error": "In our tests on 21 metals, its reflectance near 633 nm missed the measured one by 4 percentage points in the median, but by 19 to 28 in copper, TiN and AuAl₂, and in an earlier test by 38 in VN."}, "notes": ["The spectrum is that of independent particles, without local fields or spin–orbit coupling. The free electrons' damping isn't calculated, but taken as 0.1 eV. The transitions between bands are smeared by 0.1 eV, and their lifetimes, which would smooth peaks and dips, are left out.", "A reflectance is a flat surface's at normal incidence, and the colour is that of its mirror reflection in daylight. They and ε are means over polarisations. The film is free-standing and has that mean ε, and the sunlight is AM1.5G. The sphere is far smaller than the wavelength, and a value for a range is a mean over photon energy.", "The lowest plasmon is taken as the first energy at which ε₁ rises through zero with an ε₂ under 2, or under 5 if that zero is sharp. The strongest peak of energy loss can lie far higher. Over 8 eV ε₁ often grazes zero, so the plasmon can be many eV wide, and another zero could have counted. Its energy hasn't been tested against measurement."], "values": {"unscreened_plasma_energy_of_free_electrons_eV": 2.35, "least_unscreened_plasma_energy_over_polarisations_eV": 1.72, "polarisation_of_plasmon_and_onset": "in the direction in which the crystal conducts best", "lowest_plasmon_eV": 17.79, "interband_onset_eV": null, "reflectance_percent": {"450 nm": 44, "550 nm": 44, "633 nm": 42, "650 nm": 42}, "permittivity_at_633_nm": {"ε1": 14, "ε2": 13}, "interband_ε2": {"0.5 eV": 15, "0.75 eV": 12, "1 eV": 12, "1.25 eV": 16, "1.5 eV": 13, "2 eV": 12, "3 eV": 15, "5 eV": 14}, "colour_CIELAB": {"L*": 72, "a*": -1, "b*": -1, "C*": 2}, "sunlight_absorbed_by_an_opaque_piece_percent": 56, "daylight_through_a_10_nm_film_percent": 28, "width_of_hyperbolic_range_eV": 0.0, "absorption_of_a_small_sphere_in_water_um2_per_um3": {"400 to 700 nm": 7.5, "700 to 1350 nm": 3.5}, "mean_interband_ε2_from_800_to_2500_nm": 14}, "structure": {"cell": {"a": 7.153, "b": 2.914, "c": 4.268, "beta": 101.79}, "sites": [["W", "2a", 0, 0, 0], ["W", "2a", 0.3475, 0, 0.4525], ["N", "2a", 0.0587, 0, 0.5245], ["N", "2a", 0.7272, 0, 0.1075]], "relaxed_in": "r²SCAN", "starting_structure": "a calculated one from the Open Quantum Materials Database"}, "ground_state": {"method": "r²SCAN", "program": "dft", "energy_above_hull_meV_per_atom": 31, "magnetic_order": "none"}, "notes_on_the_results": {"notes": ["The free electrons' plasma energy is 2.35 eV (3.1 along b, 2.1 nearly perpendicular to the ab plane and 1.7 at 3° from a). The plasmon is given for light polarised in the direction in which the crystal conducts best. That polarisation's ε₁ first rises through zero at 0.73 eV, but with an ε₂ of 23 that is too damped to count as a plasmon. The lowest zero that is sharp, or has little loss, is the plasmon at 17.79 eV.", "Up to 8 eV, the mean ε₂ of the transitions between bands has local peaks of 16 at 1.3 eV, 17 at 3.5 eV and 15 at 4.9 eV. For light polarised in the direction in which the crystal conducts best, the ε₂ of the transitions between bands is already over 1 at 0.3 eV, the lowest energy that is looked at, so no onset is given. A clear window, in which it stays under 1 just above the plasmon, is looked for only where the plasmon lies under 5 eV.", "At 633 nm, depending on the polarisation, the reflectance runs from 37 to 46%, a contrast of 9 points.", "The absorption of a small sphere of it in water has no strong, clear peak between 0.5 and 5 eV, but rises to 29 μm² per μm³ by 5 eV. The sphere's plasmon needs ε₁ near −3.5 and a small ε₂.", "From 5.86 eV to 7.56 eV, ε₁ is negative for one polarisation and positive for another, and that is the widest of several such stretches. But to count as hyperbolic it has to be larger in size than ε₂ in both, and no such range is 0.05 eV wide. Within that stretch it comes nearest at 6.60 eV, where ε is −2.5 + 9.7i along b and 5.3 + 11i at 17° from a.", "The remaining notes are on the crystal's structure and ground state.", "The crystal lies 31 meV per atom above another structure of this formula, one from OQMD in space group Pm-3m."]}, "run_times": {"this_property": ["r²SCAN single point with independent-particle optics (4 atoms, 1,470 k-points, 26 empty bands): 16 min on 4 vCPUs (AMD EPYC)."]}}